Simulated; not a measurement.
{"formula": "Ba3Pt2Sn3", "space_group": "Cmcm", "property": "relaxed structure and formation energy", "method": {"name": "r²SCAN", "program": "our DFT code", "known_error": "On alloys and other crystals with few anions or none in our tests, it missed measured formation enthalpies by 0.05 eV per atom and volumes by 1.5% on average. Its competing phases and elements may have used any of our builds. Put on one zero, their energies agreed within 0.13 meV per atom in nine of ten, but about one magnetic run in fifty ended in another state."}, "notes": ["A learned potential took the relaxation's first steps, and DFT finished it. No distortion of lower symmetry was looked for, except any that an order of spins or orbitals brings, so the crystal may be unstable against one.", "The values with spin–orbit coupling rest on a further run, with no atom moved. All the others leave it out. In our tests on six compounds, our DFT code and VASP differed by 0.01 eV per atom on average in the coupling's effect on the formation energy.", "The hull is built from a list of measured and predicted phases of these elements, in the same method. Most of those were relaxed by a learned potential and then loosely by DFT, which in a few left the potential's cell as it was.", "In our tests the cohesive energies of 22 transition metals missed by 0.4 eV per atom on average, and a compound carries its elements' errors in proportion.", "The states at the Fermi level are averaged over about 0.1 eV.", "A label such as Ba1 counts that element's sites, in the structure's order.", "The formation energy is relative to bcc Ba, fcc Pt and grey Sn.", "Our list of phases has no other structure of this formula, so none was compared.", "r²SCAN puts grey tin, the reference for Sn, about 0.1 eV per atom too far below white tin, the metal (against the real difference in Mehl et al., arXiv:2010.07168). So a metal's formation energy can be about 0.1 eV too high for each Sn atom, as our fit to measured intermetallics also finds, with a wide scatter. That changes its energy above the hull only where elemental Sn is a competing phase."], "structure": {"cell": {"a": 4.702, "b": 12.256, "c": 17.08}, "sites": [["Ba", "4c", 0, 0.1546, 0.25], ["Ba", "8f", 0, 0.4517, 0.1068], ["Pt", "8f", 0, 0.2546, 0.6092], ["Sn", "4c", 0, 0.8545, 0.25], ["Sn", "8f", 0, 0.1763, 0.0406]], "relaxed_in": "r²SCAN", "before_relaxation": {"source": "a calculated one from the Alexandria database", "space_group": "Cmcm", "cell": {"a": 4.747, "b": 12.32, "c": 17.058}, "sites": [["Ba", "4c", 0, 0.1507, 0.25], ["Ba", "8f", 0, 0.4457, 0.1069], ["Pt", "8f", 0, 0.2623, 0.6088], ["Sn", "4c", 0, 0.8511, 0.25], ["Sn", "8f", 0, 0.1702, 0.0393]]}}, "values": {"formation_energy_eV_per_atom": -0.842, "energy_above_hull_meV_per_atom": 91, "cohesive_energy_eV_per_atom": 4.25, "band_gap_eV": 0.0, "states_at_fermi_level_per_eV_per_atom": 0.5, "unenhanced_sommerfeld_coefficient_mJ_per_K2_per_mol_of_atoms": 1.18, "density_g_per_cm3": 7.82, "volume_Å3_per_atom": 30.76, "magnetic_order": "none", "formation_energy_with_spin_orbit_eV_per_atom": -0.827, "band_gap_with_spin_orbit_eV": 0.0, "states_at_fermi_level_with_spin_orbit_per_eV_per_atom": 0.5, "dimensions_of_bonding": 3, "is_polar": false, "nearest_neighbours_Å": {"Pt–Sn": 2.73, "Ba–Sn": 3.39, "Ba–Pt": 3.45}, "neighbours": {"Ba1": "5 Sn (2 at 3.39, 2 at 3.59 and 1 at 3.68 Å), 4 Pt at 3.54 Å and 4 Ba at 4.21 Å", "Ba2": "3 Pt (2 at 3.45 and 1 at 3.60 Å), 7 Sn (1 at 3.56, 2 at 3.60 and 4 at 3.79 Å) and 3 Ba (1 at 3.83 and 2 at 4.21 Å)", "Pt": "4 Sn (1 at 2.73, 1 at 2.75 and 2 at 2.76 Å) and 5 Ba (2 at 3.45, 2 at 3.54 and 1 at 3.60 Å)", "Sn1": "2 Pt at 2.75 Å (122° apart) and 7 Ba (2 at 3.39, 4 at 3.60 and 1 at 3.68 Å)", "Sn2": "3 Pt (1 at 2.73 and 2 at 2.76 Å), 2 Sn at 3.27 Å and 6 Ba (1 at 3.56, 1 at 3.59 and 4 at 3.79 Å)"}, "lowest_mixture_of_other_formulas": [{"formula": "BaPtSn", "space_group": "P2_13", "share_of_atoms": 0.75, "formation_energy_eV_per_atom": -0.963, "structure_is_by_analogy": true}, {"formula": "BaSn", "space_group": "Cmcm", "share_of_atoms": 0.25, "formation_energy_eV_per_atom": -0.846, "structure_is_from": "the Materials Project"}], "energy_above_that_mixture_meV_per_atom": 91}, "notes_on_the_results": {"notes": ["No moments survive from a start with parallel spins."]}, "run_times": {"relaxation_and_ground_state": ["The learned potential PET-MAD, first guess at the structure, which DFT may not use (16 atoms): 14 s on 4 vCPUs (AMD EPYC).", "Our DFT code, r²SCAN single point, 2 runs (16 atoms): 50 s (96 k-points, light settings) and 65 s (24 k-points, spin-polarised) on 4 vCPUs (Intel Xeon).", "Our DFT code, r²SCAN single point, 2 runs (16 atoms): 24 s (96 k-points, spin-polarised, light settings) and 41 s (192 k-points) on 16 vCPUs (Intel Xeon).", "Our DFT code, r²SCAN relaxation (16 atoms, 96 k-points, 6 steps): 43 s on 16 vCPUs (Intel Xeon).", "Our DFT code, r²SCAN single point with band energies (16 atoms, 120 k-points, bands at 112 k-points): 71 s on 16 vCPUs (Intel Xeon).", "Our DFT code, r²SCAN single point with density of states (16 atoms, 54 k-points, 432-point k-mesh for the density of states): 54 s on 16 vCPUs (Intel Xeon).", "Our DFT code, r²SCAN+SOC single point with density of states (16 atoms, 54 k-points, 432-point k-mesh for the density of states): 1.7 min on 16 vCPUs (Intel Xeon).", "Together these used 98 vCPU-minutes."]}}